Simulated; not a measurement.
{"property": "binding of a point defect to a dislocation", "host": "InP", "host_structure": "zinc-blende", "dislocation": "perfect 60° dislocation", "burgers_vector": "1/2⟨110⟩, 4.18 Å long", "line": "⟨110⟩", "glide_plane": "{111}", "core": "In core", "form": "glide set, with a 5/7 ring and a single period (rings as seen along the line)", "defect": "Te in place of P", "series": ["Substitutes for P, and its vacancy, at the perfect 60° dislocation (In core) in InP, by defect", "Te in place of P at the dislocations of InP, by dislocation"], "definition": "The defect's energy in the perfect crystal less that at its best place found at the core, each over the same cell without it, so that a positive value means attraction. The defect is defined by the atoms added and removed, and may take any shape. The main value has the Fermi level at the middle of each method's own gap, and on each side the charge that HSE06 makes stable there, among those found. The cores' own bands keep their filling.", "cell": "A periodic cell of 576 atoms, 16.7 Å long along the line, has two straight dislocations of opposite sign. Each lies 20 Å from the nearest other, and the cell was strained to cancel its mean stress, except along the line. They were begun undissociated, and the cell is too small for widely split partials. The two cores are chemically unlike, and can carry opposite charges, which shifts each one's electrostatic potential. One dislocation takes the defect.", "method": "Plane-wave PAW DFT in our DFT code, at 0 K, with no vibrations or spin–orbit coupling. Every run has a cutoff of 330 eV (the middle of its fade, and below the program's default for many elements) and Gaussian smearing of 0.01 eV. r²SCAN relaxed the structures, at its own lattice. The values in HSE06 and a dielectric-dependent r²SCAN hybrid (10.3% exact exchange, which is 1/ε∞ in r²SCAN) are single points on those. Each supercell's energy follows our DFT code's search for lower electronic states, magnetic ones included. The reference is a perfect supercell of 576 atoms with the same length along the line. Forces are under 0.02 eV/Å, at the k-point (¼, ¼, ¼). Charged cells have Kumagai and Oba's correction, with r²SCAN's static permittivity (a mean of 12.7), and the two cells are aligned by the potential at the atoms farthest from the cores. A charge counts only where our own test finds its carriers bound to the defect, and not spread through the cell or along a core. A carrier that only a hybrid's own relaxation would trap is missed.", "search": "At the core the learned potential PET-MAD made 57 relaxations, from unlike sites and from random leaps. At each charge of the main search another learned potential relaxed 37 starts. DFT relaxed 18 structures: the lowest of those and some sites picked for their strain or bonding, and at other charges its own lowest and some with a bond opened. The perfect crystal was searched likewise, with 3 in DFT.", "known_errors": "This kind of calculation missed its small check against measurements. In Si, r²SCAN binds neutral O 44% and neutral B 90% more strongly than measured, and neutral Au 53% more weakly, though measurements average over sites. A weaker check of sites, mostly against images of nitride alloys, passed with 9 of 10: in eight cases in GaN, AlN and diamond (four from one experiment) r²SCAN puts the solute on the observed side of the core, as its size alone would, and in GaN it picks the dislocation that gathers more Al, but not the one that gathers more Mg. Binding energies in other hosts, and the charge levels, are unchecked. In 15 repeats, a cell with 1.8 times the atoms changed r²SCAN's binding by 0.025 eV (3%) on average, and by up to 0.08 eV (20%) for a charged dopant in GaAs. In 5, a longer line changed it by 0.016 eV (1%) on average. In 29 random cases, two searches from different seeds, one twice as wide and neither with exchanges of atoms, gave main values within 0.05 eV in 25. For a vacancy and an interstitial in SiC they differed by 0.6 and 0.7 eV (19 and 66%). In 6 cases the energy at some charge differed by over 0.1 eV, so the other charges and the levels are less sure. On 67 bindings in 14 semiconductors, r²SCAN in VASP differed by 0.024 eV (2%) on average, and at most by 0.18 eV (43%), for Cu in InP. That leaves out five in which VASP ended in another spin state, and those in which it gave no value. In 58 tests of r²SCAN, PBEsol and RPBE on small cells, these settings gave forces within 0.5% of those at 600 eV with the default cores.", "doubts": ["A charged defect's binding here includes the electrostatic potential of a charged line, which depends on the distance to the other core, and in a real crystal on its screening."], "charge": {"at_the_core": 1, "in_the_perfect_crystal": 1}, "binding_energy_eV": {"r²SCAN": 0.41, "HSE06": 0.42, "dielectric-dependent r²SCAN hybrid": 0.43}, "agreement": "All find attraction. They span 0.02 eV, or 5% of their mean size.", "by_charge": {"+1": {"r²SCAN at the core": "4 In at 2.88–3.10 Å, 0.0 μB", "r²SCAN in the perfect crystal": "4 In at 2.86 Å, 0.0 μB", "binding_eV": {"r²SCAN": 0.41, "HSE06": 0.42}}, "0": {"r²SCAN at the core": "4 In at 2.88–3.10 Å, 1.0 μB, but not stable while the clean core is neutral, so the core itself may hold these carriers", "r²SCAN in the perfect crystal": "leaves electrons in a band"}, "−1": {"r²SCAN at the core": "4 In at 2.87–3.15 Å, 0.0 μB, but not stable while the clean core is neutral, so the core itself may hold these carriers", "r²SCAN in the perfect crystal": "leaves electrons in a band"}, "−3": {"r²SCAN at the core": "leaves electrons in a band", "r²SCAN in the perfect crystal": "not calculated"}}, "charge_levels": {"about": "Transitions between the charges that count, in eV above the perfect crystal's valence edge, so with no shallow, hydrogen-like ones. HSE06 has only the charges that r²SCAN makes stable, or nearly so, in or near its gap, at the core or in the crystal. The core's are given only within the window in which the clean core stays neutral, as judged by the clean array's bands and by opening or forming a bond to trap two carriers, with like trials of one.", "r²SCAN": {"crystal's_gap": 1.03, "in_the_perfect_crystal": "none found", "window": [0.22, 0.89], "at_the_core": "none found", "binding_eV_with_the_Fermi_level_at_the_window's_ends": [0.41, 0.41]}, "HSE06": {"crystal's_gap": 1.36, "in_the_perfect_crystal": "none found", "window": [0.24, 1.2], "at_the_core": "none found", "binding_eV_with_the_Fermi_level_at_the_window's_ends": [0.42, 0.42]}}, "by_place": {"about": "r²SCAN's binding at each unlike place that it relaxed, with the charge +1 there and in the perfect crystal.", "columns": ["x from the core's middle (Å)", "y", "the clean site's volume (% over the crystal's)", "nearest atoms", "binding (eV)"], "rows": [[0.2, -3.3, 14.2, "4 In at 2.88–3.10 Å", 0.41], [-3.8, -3.6, 3.0, "4 In at 2.88–2.96 Å", 0.13], [-10.0, 10.0, -0.1, "4 In at 2.85–2.87 Å", -0.02, "between the dislocations"], [-2.2, -0.2, 0.7, "4 In at 2.77–2.96 Å", -0.14], [-0.4, 3.3, -4.7, "4 In at 2.81–2.89 Å", -0.16]]}, "structures_in_r²SCAN": {"about": "Of the main states. Atoms are given in Å from the guest, with z along the line, and at the core y normal to {111}. The crystal's nearest neighbours are 2.56 Å apart. A Löwdin charge depends on its basis, and suits only a comparison of the two places.", "clean_core": {"period_ang": 4.18, "in_8.35_ang_of_line": {"rings_of_3_4_5_or_7_atoms": {"5": 2, "7": 6}, "atoms_without_their_four_usual_neighbours": {"In bonded to 1 In and 2 P": 2, "In bonded to 1 In and 3 P": 2}}, "shortest_and_longest_bonds_ang": {"In–P": [2.48, 2.73], "In–In": [2.75, 2.75]}, "least_and_greatest_bond_angle_deg": [92, 144]}, "at_the_core": {"ang_from_the_core's_middle": 3.3, "side": "away from the extra half-plane (stretched)", "clean_site's_Voronoi_volume_percent_over_the_crystal's": 14.2, "clean_site's_neighbours": {"In": 4}, "electron's_potential_energy_at_the_clean_site_over_the_far_atoms'_eV": -0.45, "nearest_atoms": "4 In at 2.88–3.10 Å", "ang_off_its_site": 0.08, "host_atoms_that_moved_over_0.3_bonds": 0, "Lowdin_charge_e": 0.0, "moment_added_to_the_cell_muB": 0.0, "charge_correction_eV": 0.05, "atoms": ["Te 0.00 0.00 0.00", "In -1.64 0.70 2.26", "In -0.10 -2.98 0.15", "In -1.69 0.70 -2.38", "In 2.99 0.71 0.39", "P -0.05 -0.05 -4.19", "P 3.85 -0.30 -1.76", "P -0.05 -0.05 4.25", "P -2.31 3.14 1.69", "P 1.13 -3.68 -1.96", "P 1.13 -3.68 2.29", "P -3.99 -0.30 2.02", "P -2.57 -3.71 0.09", "P -4.03 -0.31 -2.19"]}, "in_the_perfect_crystal": {"nearest_atoms": "4 In at 2.86 Å", "ang_off_its_site": 0.0, "host_atoms_that_moved_over_0.3_bonds": 0, "Lowdin_charge_e": 0.07, "moment_added_to_the_cell_muB": 0.0, "charge_correction_eV": 0.06, "atoms": ["Te 0.00 0.00 0.00", "In -1.35 0.96 -2.33", "In -1.35 0.96 2.33", "In 2.69 0.96 0.00", "In 0.00 -2.86 0.00", "P 0.01 -0.01 -4.22", "P 0.01 -0.01 4.23", "P 3.66 -0.01 -2.13", "P 3.66 -0.01 2.13", "P 1.23 -3.45 2.13", "P 1.23 -3.45 -2.13", "P 2.43 3.47 0.00", "P -2.46 -3.45 0.00", "P -1.22 3.47 -2.11", "P -3.68 -0.01 2.11", "P -3.68 -0.01 -2.11", "P -1.22 3.47 2.11"]}}, "run_times": ["r²SCAN relaxation of the host alone in the dipole's cell, with a search for lower electronic states, in our DFT code (576 atoms): 53 s on one H200.", "a search of a defect's sites and shapes, with the learned potential PET-MAD, 2 runs (576 atoms): 162 to 407 s each on 16 vCPUs (AMD EPYC, Intel Xeon).", "r²SCAN relaxation of the defect in the dipole's cell, with a search for lower electronic states, in our DFT code, 18 runs (576 atoms): 55 to 212 s each on one H100.", "relaxations with a learned potential, and not DFT, 7 runs (576 atoms): 2 to 6 s each on one shared H100.", "r²SCAN relaxation of the host after the guest has left, in the dipole's cell, with a search for lower electronic states, in our DFT code, 4 runs (576 atoms): 57 to 69 s each on one H100.", "HSE06 single point of the defect in the dipole's cell, with a search for lower electronic states, in our DFT code, 3 runs (576 atoms): 131 to 135 s each on one H100.", "HSE06 single point of the host alone in the dipole's cell, with a search for lower electronic states, in our DFT code (576 atoms): 116 s on one H100.", "r²SCAN relaxation of carriers that the clean core traps, in the dipole's cell, with a search for lower electronic states, in our DFT code, 6 runs (576 atoms): 145 to 476 s each on one H100.", "HSE06 single point of carriers that the clean core traps, in the dipole's cell, with a search for lower electronic states, in our DFT code, 3 runs (576 atoms): 125 to 128 s each on one H100.", "dielectric-dependent r²SCAN hybrid single point of the defect in the dipole's cell, with a search for lower electronic states, in our DFT code (576 atoms): 170 s on one H100.", "dielectric-dependent r²SCAN hybrid single point of the host alone in the dipole's cell, with a search for lower electronic states, in our DFT code (576 atoms): 153 s on one H100.", "r²SCAN relaxation of the host alone in the perfect supercell, with a search for lower electronic states, in our DFT code (576 atoms): 46 s on one H100.", "r²SCAN relaxation of the defect in the perfect supercell, with a search for lower electronic states, in our DFT code, 3 runs (576 atoms): 53 to 68 s each on one H100.", "HSE06 single point of the defect in the perfect supercell, with a search for lower electronic states, in our DFT code (576 atoms): 140 s on one H100.", "HSE06 single point of the host alone in the perfect supercell, with a search for lower electronic states, in our DFT code (576 atoms): 111 s on one H200.", "dielectric-dependent r²SCAN hybrid single point of the defect in the perfect supercell, with a search for lower electronic states, in our DFT code (576 atoms): 183 s on one H100.", "dielectric-dependent r²SCAN hybrid single point of the host alone in the perfect supercell, with a search for lower electronic states, in our DFT code (576 atoms): 148 s on one H200."]}